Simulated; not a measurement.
{"formula": "Zr3IrAu2Al3", "space_group": "P-62m", "property": "plasma frequency and Fermi velocity", "method": {"name": "r²SCAN", "program": "The DFT code and BoltzTraP2 26.3.1", "known_error": "In our tests on 28 metals, its plasma frequencies missed the measured ones by 13% in the median and were mostly too high, most of all in the magnets Fe and FeSn, at 1.7 and 2.6 times the measured."}, "notes": ["BoltzTraP2 interpolated the bands from 126 irreducible k-points. The sums over the Fermi surface are at 300 K, without spin–orbit coupling. The plasma frequency is Drude's, unscreened. All electrons are taken to have one mean free path λ, which isn't calculated. Correlations that make electrons heavier are left out."], "values": {"plasma_frequency_eV": 2.63, "rms_fermi_velocity_1e5_m_per_s": 3.32, "resistivity_times_mean_free_path_1e-16_ohm_m2": 26.2, "lowest_plasma_frequency_eV": 1.95, "highest_plasma_frequency_eV": 3.62, "resistivity_times_mean_free_path_along_best_axis_1e-16_ohm_m2": 13.0, "resistivity_times_mean_free_path_along_worst_axis_1e-16_ohm_m2": 53.5}, "structure": {"cell": {"a": 6.762, "c": 4.124}, "sites": [["Zr", "3f", 0.4072, 0, 0], ["Ir", "1a", 0, 0, 0], ["Au", "2d", "1/3", "2/3", 0.5], ["Al", "3g", 0.7601, 0, 0.5]], "relaxed_in": "r²SCAN", "starting_structure": "a calculated one from the Open Quantum Materials Database"}, "ground_state": {"method": "r²SCAN", "program": "dft", "energy_above_hull_meV_per_atom": 0, "magnetic_order": "none"}, "notes_on_the_results": {"notes": ["The plasma frequency is 1.95 eV in the ab plane and 3.62 along c, with a root mean square of 2.63. On their own k-mesh, these sums have 0.44 states per eV and atom at the Fermi level.", "The resistivity times λ is 53.5 × 10⁻¹⁶ Ω m² in the ab plane and 13.0 along c, with a harmonic mean of 26.2."]}, "run_times": {"this_property": ["r²SCAN single point with band energies, 2 runs (9 atoms, 360 k-points): 17 s (bands at 48 k-points) and 24 s (bands at 126 k-points) on 4 vCPUs (AMD EPYC).", "r²SCAN single point with band energies (9 atoms, 360 k-points, bands at 320 k-points): 19 s on 16 vCPUs (AMD EPYC).", "BoltzTraP2, band interpolation and Boltzmann transport, 2 runs (9 atoms, 5 bands): 4 s (48 irreducible k-points) and 4 s (126 irreducible k-points) on 4 vCPUs (AMD EPYC).", "Together these used 8.3 vCPU-minutes."]}}